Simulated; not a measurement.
{"formula": "MgTe", "space_group": "F-43m", "property": "quasiparticle band gap", "method": {"name": "G₀W₀ from r²SCAN, without phonons or spin–orbit coupling, but for the values that name the coupling", "program": "dft", "known_error": "In our tests on 16 semiconductors with heavy atoms, none an oxide, G₀W₀ from r²SCAN missed the measured band gap by 0.2 eV on average without spin–orbit coupling, and by 0.13 with it."}, "notes": ["For the gap with spin–orbit coupling, each band edge is moved as the coupling moves it in r²SCAN.", "Excitons absorb light below this gap: by some tens of meV in a covalent semiconductor, by up to several tenths of an eV in an oxide, and by 1 to 4 eV where molecular ions or separate groups, such as NO₂⁻ or VO₄³⁻, hold them.", "The DFT code gives the quasiparticle levels, and our own scripts extrapolate them in plane waves and k-points and interpolate them onto a denser mesh of k-points."], "values": {"band_gap_eV": 4.18, "gap_type": "direct", "valence_top_at": "Γ", "conduction_bottom_at": "Γ", "least_direct_gap_eV": 4.18, "numerical_error_eV": 0.07, "quasiparticle_weight_at_valence_top": 0.79, "quasiparticle_weight_at_conduction_bottom": 0.81, "gap_between_the_same_states_in_r²SCAN_eV": 3.16, "gap_between_the_same_states_with_bare_exchange_eV": 8.8, "band_gap_with_spin_orbit_eV": 3.93, "least_direct_gap_with_spin_orbit_eV": 3.93}, "measured": ["Measured: band gap 3.5 eV (quoted in the Experimental column of Table 1).", "Measured: band gap 3.4 eV (zincblende, direct, low temperature).", "Measured: band gap 3.6 eV."], "structure": {"cell": {"a": 6.441}, "sites": [["Mg", "4a", 0, 0, 0], ["Te", "4c", 0.25, 0.25, 0.25]], "relaxed_in": "r²SCAN+rVV10", "starting_structure": "a calculated one from the Open Quantum Materials Database"}, "ground_state": {"method": "r²SCAN+rVV10", "program": "dft", "energy_above_hull_meV_per_atom": 0, "band_gap_eV": 3.1, "band_gap_with_spin_orbit_eV": 2.84, "magnetic_order": "none"}, "notes_on_the_results": {"notes": ["G₀W₀ starts from r²SCAN without rVV10, whose gap on this structure is 3.16 eV.", "On 64 k-points, with the screening and the empty bands cut off at 100 eV, G₀W₀'s gap is an unconverged 3.99 eV. Extrapolating the mesh, from 27 and 64 points, changes that by +0.06 eV. Extrapolating the basis, by runs with harder PAW files and cutoffs of up to 600 eV on a coarser mesh, changes it by +0.13 eV. The numerical error is about ±0.07 eV, mostly from the basis."]}, "run_times": {"this_property": ["G₀W₀@r²SCAN quasiparticle energies with their ground state, 5 runs (2 atoms): from 5 s (2×2×2 k-mesh, 165 bands, 100 eV screening cutoff) to 21 s (2×2×2 k-mesh, 1,227 bands, 400 eV screening cutoff) on 4 vCPUs (AMD EPYC), summing to 51 s.", "G₀W₀@r²SCAN quasiparticle energies with their ground state (2 atoms, 2×2×2 k-mesh, 2,243 bands, 600 eV screening cutoff): 12 s on 16 vCPUs (AMD EPYC).", "r²SCAN+rVV10 single point with band energies (2 atoms, 5×5×5 k-mesh, bands at 7 k-points): 3 s on 4 vCPUs (AMD EPYC).", "r²SCAN single point, 2 runs (2 atoms): 3 s (5×5×5 k-mesh) and 4 s (8×8×8 k-mesh) on 4 vCPUs (Intel Xeon).", "r²SCAN single point with band energies, 2 runs (2 atoms, 5×5×5 k-mesh): 3 s (bands at 11 k-points) and 4 s (bands at 47 k-points) on 4 vCPUs.", "r²SCAN+SOC single point with band energies (2 atoms, 5×5×5 k-mesh, with a search for the band edges over many further k-points): 5 s on 4 vCPUs (Intel Xeon 6975P-C).", "Together these used 8.1 vCPU-minutes."]}}